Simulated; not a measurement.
{"formula": "Rb2PmHoS4", "space_group": "P2/m", "property": "refractive index and optical absorption", "method": {"name": "r²SCAN+rVV10 by independent particles, moved to HSE06's gap, without excitons, local fields, phonons or spin–orbit coupling", "program": "our DFT code", "known_error": "We have no test with 4f electrons held in the core, and in our tests on 54 other crystals with direct gaps over 1.2 eV, it missed the refractive index measured below the gap by 3% on average."}, "notes": ["The 4f electrons of Pm and Ho are held in the core, so every transition from or to them is missing, and the real crystal can absorb light below these onsets.", "The onsets share the error of HSE06's gap. In our tests on six semiconductors with 4f electrons in the core, HSE06's gap was narrower than the measured one, mostly an edge of absorption, by 0.35 eV on average and by up to 0.6.", "The remaining notes are on the crystal's structure and ground state.", "Pm and Ho are calculated as trivalent, with their 4f electrons held in the core, so those moments and levels are left out. Their PAW files are pslibrary's, regenerated with an added f projector that was set by agreement with VASP.", "The gap in r²SCAN+rVV10 is usually too narrow, but the 4f levels that are left out, above all Pr's and Tb's, can really lie inside a wide gap, and make the real one narrower still."], "structure": {"cell": {"a": 7.085, "b": 4.089, "c": 7.975, "beta": 107.21}, "sites": [["Rb", "1a", 0, 0, 0], ["Rb", "1e", 0.5, 0.5, 0], ["Pm", "1f", 0, 0.5, 0.5], ["Ho", "1g", 0.5, 0, 0.5], ["S", "2m", 0.24, 0, 0.6973], ["S", "2n", 0.2759, 0.5, 0.3058]], "relaxed_in": "r²SCAN+rVV10", "starting_structure": "a calculated one from the Alexandria database"}, "values": {"refractive_index_at_long_wavelengths": 2.16, "electronic_permittivity": 4.66, "refractive_index_at_589_nm": 2.26, "refractive_index_at_589_nm_by_polarisation": {"perpendicular to the ab plane": 2.18, "along b": 2.3, "along a": 2.3}, "birefringence_at_long_wavelengths": 0.097, "birefringence_at_589_nm": 0.123, "abbe_number": 15, "onset_of_direct_absorption_at_1_per_μm_eV": 3.65, "onset_above_band_gap_eV": 0.51, "onset_of_direct_absorption_at_10_per_μm_eV": 3.8, "direct_absorption_at_589_nm_per_μm": 0, "efficiency_of_an_ideal_solar_cell_0.5_μm_thick_by_direct_absorption_percent": 0.8}, "ground_state": {"method": "r²SCAN+rVV10", "program": "our DFT code", "energy_above_hull_meV_per_atom": 5, "magnetic_order_without_4f_moments": "none"}, "notes_on_the_results": {"notes": ["Every transition is moved up by 0.60 eV, which makes the least direct gap 3.14 eV, as in HSE06. That is also its band gap.", "The transition across r²SCAN+rVV10's least direct gap, at Γ, is weak: its Kane energy 2|p|²/m is 0.04 eV, as a mean over polarisations. That is summed over the 2 transitions within about 0.03 eV of the lowest. The first transition at that point whose mean Kane energy is 1 eV or more lies 0.61 eV higher.", "Direct absorption that is under 1 per μm, but can still matter in a thick piece, begins at the least direct gap of 3.14 eV.", "Some polarisation reaches 1 per μm at 3.61 eV, and at 3.69 eV all of them do, a spread of 0.08 eV. The first polarisation lies along b and the last along c, 90° apart.", "Up to 10 eV, the mean ε₂, smoothed by 0.1 eV, has peaks of 6.1 at 4.5 eV and 7.6 at 7.0 eV.", "Sunlight (AM1.5G) offers 1.2 mA/cm² above the band gap of 3.14 eV, of which a film 500 nm thick on a mirror, with no reflection at its front, absorbs 0.3. With only the radiative loss of a perfect absorber with that gap, a film's efficiency would be 0.8%."]}, "run_times": {"this_property": ["Our DFT code, HSE06 single point with band energies (8 atoms, 50 k-points, bands at 5 k-points): 2.6 min on 16 vCPUs (Intel Xeon).", "Our DFT code, r²SCAN+rVV10 single point with independent-particle optics (8 atoms, 80 k-points, 82 bands, k·p interpolation between the k-points): 60 s on 4 vCPUs (Intel Xeon).", "Our DFT code, r²SCAN+rVV10 single point with independent-particle optics (8 atoms, 80 k-points, 1 k-point for the optics, 28 empty bands): 38 s on 4 vCPUs (Intel Xeon).", "Together these used 48 vCPU-minutes."]}}